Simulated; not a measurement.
{"formula": "HfZrO", "space_group": "P2_1/c", "property": "band gap", "method": {"name": "HSE06, without phonons or spin–orbit coupling", "program": "dft", "known_error": "In our tests HSE06 closed several narrow gaps, of up to 0.3 eV, and an optical one of 0.75 eV. A zero can also be false where the real crystal has a lower symmetry."}, "notes": ["The calculation keeps the crystal's symmetry, so it could miss a gap that needs orbitals or charges to order, or atoms to pair."], "structure": {"cell": {"a": 6.029, "b": 5.729, "c": 6.027, "beta": 116.17}, "sites": [["Hf", "4e", 0.1298, 0.1611, 0.3695], ["Zr", "4e", 0.3687, 0.6588, 0.631], ["O", "4e", 0.244, 0.0021, 0.7456]], "relaxed_in": "r²SCAN", "starting_structure": "a calculated one from the Alexandria database"}, "values": {"band_gap_eV": 0.0}, "ground_state": {"method": "r²SCAN", "program": "dft", "energy_above_hull_meV_per_atom": 37, "band_gap_eV": 0.0, "band_gap_with_spin_orbit_eV": 0.0, "magnetic_order": "none"}, "notes_on_the_results": {"notes": ["The remaining notes are on the crystal's structure and ground state.", "Another structure of this formula, one from Alexandria in space group P2_1/c too but with its atoms arranged differently, lies 14 meV per atom below the crystal."]}, "run_times": {"this_property": ["HSE06 single point with band energies (12 atoms, 96 k-points, bands at 12 k-points): 46 s on 16 vCPUs (AMD EPYC)."]}}